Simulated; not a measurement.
{"formula": "K2VBr6", "space_group": "C2/m", "property": "magnetic ground state among collinear orders", "method": {"name": "r²SCAN+U+rVV10 (U = 1 eV on V)", "program": "dft", "known_error": "On oxides and halides with a U in our tests, it told rightly whether a magnet has a net moment or is an antiferromagnet in 158 of 184, missed measured ordered moments by 0.3 μB on average, and gave an order to 10 of 11 that really have none. Its competing phases and elements may have used any of our builds. Put on one zero, their energies agreed within 0.13 meV per atom in nine of ten, but about one magnetic run in fifty ended in another state."}, "notes": ["The moments are spins alone, and a site's is that within a sphere whose radius is about 0.4 of its atom's shortest bond.", "A label such as Br3 counts that element's sites, in the structure's order.", "In our tests on five chlorides and bromides, the gap in r²SCAN with a U was up to 1.5 eV too narrow.", "A U can give moments to a compound with one d electron that really has none, as it does the metal SrVO₃, and VO₂, whose ions really pair.", "With a U, an order of the d orbitals can distort a crystal far more than it really does."], "caution": "Some of these results are doubtful; see the notes after them.", "values": {"magnetic_order": "ferromagnetic", "kind_of_order_is_decided_in_this_method": false, "net_moment_μB_per_formula_unit": 1.0, "magnetisation_T": 0.044, "site_moments_μB": {"V": 1.09, "Br3": -0.04, "Br2": -0.04}, "list_of_orders": [{"order": "spins opposed in all of the V–V pairs at 6.97 Å, all at 7.01 Å and none at 7.33 Å", "energy_meV_per_magnetic_atom": -0.1}, {"order": "parallel spins", "energy_meV_per_magnetic_atom": 0}, {"order": "spins opposed in all of the V–V pairs at 6.97 Å, none at 7.01 Å and half at 7.33 Å", "energy_meV_per_magnetic_atom": 0.2}, {"order": "spins opposed in none of the V–V pairs at 6.97 Å, all at 7.01 Å and half at 7.33 Å", "energy_meV_per_magnetic_atom": 0.3}]}, "structure": {"cell": {"a": 9.846, "b": 10.851, "c": 6.974, "beta": 134.63}, "sites": [["K", "4h", 0, 0.2495, 0.5], ["V", "2a", 0, 0, 0], ["Br", "4g", 0, 0.2325, 0], ["Br", "4i", 0.1994, 0, 0.9061], ["Br", "4i", 0.2913, 0, 0.4875]], "relaxed_in": "r²SCAN+U+rVV10 (U = 1 eV on V)", "starting_structure": "a calculated one, made by putting other elements into a structure from the Materials Project or the Crystallography Open Database and relaxing it with the learned potential PET-OMat"}, "ground_state": {"method": "r²SCAN+U+rVV10", "program": "dft", "energy_above_hull_meV_per_atom": 3}, "notes_on_the_results": {"notes": ["By their coarse meshes of k-points, the list's energies can be several meV off.", "The lowest orders that were compared lie within 1 meV per magnetic atom of each other, so in this method the crystal would order only below about 10 K, if at all, unless other pairs of spins couple more strongly.", "The magnetic order is undecided, since the lowest states are too close to rank with confidence. One of them has opposed spins and no net moment, and the values are for another.", "No state is clearly lower than this one, of those found from 11 collinear starts. The list's distances and energies, per V, are from rougher runs with fewer k-points, on the structure relaxed from parallel spins. With the two compared states relaxed and with the full k-points, the best other state lies 0.1 meV per V lower. That is so slight that parallel spins are shown by convention. The gap depends on the order: in r²SCAN+U+rVV10 and on the same k-points, another state, with opposed spins and no net moment, has a gap that is 0.22 eV wider. The list leaves out further states, from +0.6 up.", "The electrons with a U may settle in several states, and this is the lowest that a search found in this cell. The orbitals with a U have less symmetry than the starting structure, and the atoms were free to follow."]}}